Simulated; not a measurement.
{"formula": "Ba4CaTi5O15", "space_group": "P4/mmm", "property": "Bader charges", "method": {"name": "r²SCAN, with Bader's analysis of the density", "program": "our DFT code", "known_error": "In our tests on over 100 crystals, our DFT code's and VASP's mean charges of an element differed by 0.01 e in the median, and by about 0.3 e at most, in perchlorates, where our DFT code's match a calculation with all the electrons."}, "notes": ["Sites are numbered by element in the order of the structure's list, and are given only where an element's atoms differ by 0.05 e or more.", "A Bader charge is not an oxidation state: in a salt it's usually smaller, and in an alloy it also counts how the atoms share the space.", "Our own script averages the atoms' charges, and gives any maximum of the density on a bond between two like atoms of a non-metal or metalloid to those atoms.", "The remaining notes are on the crystal's structure and ground state.", "The gap in r²SCAN is typically 20 to 30% too narrow, by our tests."], "structure": {"cell": {"a": 3.967, "c": 19.827}, "sites": [["Ba", "2g", 0, 0, 0.196], ["Ba", "2g", 0, 0, 0.3988], ["Ca", "1a", 0, 0, 0], ["Ti", "1d", 0.5, 0.5, 0.5], ["Ti", "2h", 0.5, 0.5, 0.095], ["Ti", "2h", 0.5, 0.5, 0.2975], ["O", "1c", 0.5, 0.5, 0], ["O", "2e", 0, 0.5, 0.5], ["O", "2h", 0.5, 0.5, 0.1966], ["O", "2h", 0.5, 0.5, 0.3988], ["O", "4i", 0, 0.5, 0.0925], ["O", "4i", 0, 0.5, 0.2974]], "relaxed_in": "r²SCAN", "starting_structure": "a calculated one from the Materials Project"}, "values": {"mean_charges_e": {"Ba": 1.57, "Ca": 1.65, "Ti": 2.33, "O": -1.3}, "charges_of_unlike_sites_e": {"O1": -1.26, "O2": -1.29, "O3": -1.32, "O4": -1.3, "O5": -1.32, "O6": -1.29}, "mean_basin_volumes_Å3": {"Ba": 20.1, "Ca": 12.4, "Ti": 6.9, "O": 12.3}}, "ground_state": {"method": "r²SCAN", "program": "our DFT code", "energy_above_hull_meV_per_atom": 22, "magnetic_order": "none"}, "run_times": {"this_property": ["Our DFT code, r²SCAN single point with Bader charges (25 atoms, 128 k-points): 31 s on 4 vCPUs (AMD EPYC)."]}}